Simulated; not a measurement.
{"formula": "AgFeF4", "space_group": "Cmcm", "property": "effective masses", "method": {"name": "r²SCAN+U without spin–orbit coupling or phonons, as the bare bands' conductivity masses, averaged over each edge's carriers at 300 K", "program": "The DFT code and BoltzTraP2 26.3.1"}, "notes": ["A carrier's mass is the harmonic mean over directions.", "The distance to the next band is the least at one k-point, among the states within 0.1 eV of the edge.", "The moments are held in their order, which a real crystal may have lost at 300 K. Another order, even of nearly the same energy, can halve or double a heavy mass.", "Values are capped at 50 mₑ. A heavier mass is only rough, and the interpolation's noise can make it far too light.", "These masses can depend strongly on the U, and with the same U two codes differed by a quarter in one of our tests. Real carriers in such a crystal may hop as small polarons, which are left out.", "The remaining notes are on the crystal's structure and ground state.", "In our tests on five chlorides and bromides, the gap in r²SCAN with a U was up to 1.5 eV too narrow. We have tested no fluoride, whose gap may be several eV too narrow.", "r²SCAN+U can choose the wrong magnetic order, or give one to a crystal that really has none."], "caution": "Some of these results are doubtful; see the notes after them.", "structure": {"cell": {"a": 3.886, "b": 11.3, "c": 7.513}, "sites": [["Ag", "4c", 0, 0.2771, 0.25], ["Fe", "4a", 0, 0, 0], ["F", "4b", 0, 0.5, 0], ["F", "4c", 0, 0.0492, 0.25], ["F", "8f", 0, 0.1624, 0.5636]], "relaxed_in": "r²SCAN+U (U = 2.5 eV on Fe)", "starting_structure": "a calculated one, made by putting other elements into a structure from the Materials Project or the Crystallography Open Database and relaxing it with the learned potential PET-OMat"}, "values": {"electron_mass_mₑ": "over 50", "electron_masses_by_direction_mₑ": {"along a": 43, "along c": 48, "along b": "over 50"}, "electron_density_of_states_mass_mₑ": 37, "effective_density_of_conduction_states_at_300_K_per_cm3": 5.6e+21, "distance_to_the_next_conduction_band_of_its_spin_eV": 0.0, "hole_mass_mₑ": 8.2, "hole_masses_by_direction_mₑ": {"along c": 5.3, "along a": 6.3, "along b": 46}, "hole_density_of_states_mass_mₑ": 7.7, "effective_density_of_valence_states_at_300_K_per_cm3": 5.4e+20, "distance_to_the_next_valence_band_of_its_spin_eV": 0.02}, "ground_state": {"method": "r²SCAN+U", "program": "dft", "energy_above_hull_meV_per_atom": 11, "magnetic_order": "antiferromagnetic"}, "notes_on_the_results": {"notes": ["Electrons: 43.2 mₑ along a, 48.1 along c and 850 along b, with a harmonic mean of 66. Their density-of-states mass, with all bands and valleys, is 36.6 mₑ. At the edge's own wavevector, the next band of its spin lies 0.08 eV higher. Among the states within 0.1 eV of the edge, that vertical distance falls to zero.", "The gap of these bands, 1.92 eV, is well under HSE06's, 3.35, but HSE06 can overstate the gaps of such compounds, so either may be the nearer.", "The magnetic cell is twice as large as the crystal's primitive cell. That folds the bands, so the next band can be the same one, brought from another wavevector."], "on_the_method": {"known_error": "We have no test on magnets or on bands as narrow as its electrons' and holes', whose masses depend strongly on the functional and the U, and whose real carriers often hop as small polarons."}}, "run_times": {"this_property": ["r²SCAN+U single point with band energies, 6 runs (24 atoms, 120 k-points, spin-polarised): from 27 s (bands at 57 k-points) to 89 s (bands at 320 k-points) on 16 vCPUs (AMD EPYC), summing to 5.8 min.", "BoltzTraP2, band interpolation and Boltzmann transport (24 atoms, 28 bands, 366 irreducible k-points): 9 s on 4 vCPUs (AMD EPYC).", "Together these used 93 vCPU-minutes."]}}